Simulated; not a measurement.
{"material": "amorphous SiO₂/largely crystalline HfO₂ with an oxide layer of 50% Al and 50% W", "family": "dipole layers between amorphous silica and largely crystalline hafnia", "design": {"dopant": "Al", "codopant": "W", "share": 50}, "added_cations_1e14_per_cm2": {"Al": 3.63, "W": 3.63}, "method": "Learned potentials made this structure. NEP89 quenched the two films, and PET-MAD relaxed them, and then, with every mass set to 25 u, melted the middle of the stack at 5000 K, held it at 3200 K for 4.5 ps, cooled it to 1400 K in 9 ps and then to 100 K, and relaxed it. r²SCAN at 500 eV (PAW, Γ point, dipole correction) then relaxed it for up to 12 steps, towards 0.12 eV/Å. Atoms tagged 0 stayed where the potentials put them, and those tagged 2 moved as one body. The undoped stacks' and crystalline oxides' values were calculated beforehand in the DFT code, with the same PAW files. A threshold shift is the vacuum step of a blank, which is the same stack with a layer of HfO₂, less this stack's.", "check_against_measurements": "This method missed its check: for six elements, differences between mean shifts were 0.32 V off, where 0.25 was allowed and predicting no change gives 0.44. That supports a large change's direction, and not its size. The other quantities are unchecked. Measured with Al alone, in other stacks: +40 mV for each 10¹⁴/cm² (Suarez-Segovia et al., IEEE Electron Device Letters), and +0.12 V for 0.56 nm of its oxide (Zheng et al., IEEE Transactions on Electron Devices, 2022). No measured shift was compared for W.", "limits": "There is no silicon channel, gate metal or fixed charge, and the layer was put at the interface by hand. The potentials have no explicit long-range electrostatics. PET-MAD's energies favour large dipoles more than r²SCAN's do, so it probably exaggerates differences between layers. The slab's free faces can set its gap. The melt's height is fixed by an assumed volume for each oxide, which the added thickness mostly repeats.", "note": "This is one small glass. Its step scatters from glass to glass by 0.6 to 1.2 V, depending on the layer, so only the mean of many is a prediction. A state's shares are as the DFT code divides it among the atoms, and another division would give other shares.", "zero_of_the_shifts": "The blank only adds HfO₂ to HfO₂, which should shift nothing, yet its vacuum step lies 0.26 ± 0.05 V from that of the stack with no layer, for an unknown cause. So the zero of these shifts is unsure by about that much, and those from the blank were mostly more negative than the measured ones.", "threshold_shift_of_all_cells_V": {"mean": 0.095, "standard_error": 0.073, "cells": 124, "mean_from_the_stack_with_no_layer": 0.362}, "r2SCAN": {"vacuum_step_hafnia_less_silica_eV": -2.129, "slab_gap_eV": 2.704, "highest_filled_state_shares": {"O": 0.96, "Si": 0.03, "Hf": 0.0, "W": 0.01, "Al": 0.01}, "lowest_empty_state_shares": {"O": 0.38, "Si": 0.0, "Hf": 0.05, "W": 0.57, "Al": 0.0}, "threshold_shift_V": 0.764, "largest_force_left_eV_per_angstrom": 0.118, "dopants": {"Al": {"effective_coordination_number": 4.14, "oxygen_bond_angstrom": 1.786, "share_of_its_oxygens_on_Si": 0.07, "share_of_its_oxygens_on_Hf": 0.8}, "W": {"effective_coordination_number": 4.34, "oxygen_bond_angstrom": 1.828, "share_of_its_oxygens_on_Si": 0.1, "share_of_its_oxygens_on_Hf": 0.65}}, "Si_O_Si_bridges": 46, "oxygens_on_one_Si": 4, "O_O_bonds": 0}, "structure_from_the_learned_potentials": {"cell_angstrom": [10.5, 10.5, 30.0], "elements": "O O O O O Si Si O Si Si Si Si O O O O O O Si O O O Si O Si Si O Si Si O O O O O O Si O O O O Si O O O O Si Si Si O O O Si Si Si O O O O O O O Si O O O Si O O Si Si O O Hf O O O Hf Hf O O O O Hf O O Hf O O Hf O Hf O O O Hf O O O O O Hf Hf O O O O O O O Hf O O O O O O O Hf Hf Hf Hf O O O O O Hf O O Hf Hf O O Hf Hf O O Hf Hf O Hf Hf O O O W O O Al O O O O W O Al O Al O O O O O O W W O Al O O", "tags": "00011101110100101100001110110011101000110001010010101100001001111000111112211211212111211122221112222112222221121112112221112222221211211211122111111111111111111111111111", "positions_angstrom": [[0.65, 7.372, 8.778], [7.923, 1.244, 9.006], [8.606, 9.774, 5.993], [0.94, 2.161, 14.339], [2.863, 10.298, 11.081], [7.629, 7.055, 10.183], [7.054, 9.508, 6.436], [4.217, 5.908, 11.013], [8.017, 2.828, 9.357], [4.329, 5.452, 12.556], [3.577, 5.791, 7.368], [3.39, 8.855, 11.478], [9.646, 9.429, 8.301], [1.666, 3.479, 5.441], [9.17, 7.524, 10.295], [0.365, 2.667, 7.539], [0.5, 3.83, 12.388], [6.152, 4.611, 16.134], [6.63, 6.561, 7.171], [2.725, 1.775, 7.063], [2.504, 6.864, 6.769], [7.392, 6.573, 8.616], [0.488, 2.257, 12.807], [1.117, 1.478, 11.534], [8.294, 1.861, 11.933], [6.426, 0.661, 8.744], [5.618, 0.249, 10.073], [6.771, 4.256, 11.532], [10.016, 9.482, 6.733], [9.395, 3.806, 5.669], [9.044, 2.572, 10.598], [7.331, 5.776, 11.179], [6.874, 8.435, 10.612], [0.58, 0.2, 6.55], [7.389, 0.479, 11.792], [1.262, 1.297, 7.553], [8.175, 3.65, 7.982], [7.003, 2.709, 5.742], [4.867, 6.678, 13.478], [2.893, 4.892, 13.048], [0.353, 3.848, 6.393], [1.536, 0.612, 8.981], [5.041, 6.431, 7.46], [9.701, 0.257, 15.489], [3.737, 4.37, 6.623], [1.601, 7.573, 13.852], [5.783, 1.675, 6.052], [3.136, 2.977, 6.058], [6.69, 3.503, 10.068], [4.432, 2.27, 5.324], [6.989, 8.943, 13.542], [7.929, 3.869, 6.395], [2.888, 6.295, 10.18], [1.417, 0.25, 10.549], [6.676, 9.743, 8.009], [6.801, 7.912, 6.266], [5.627, 1.62, 7.686], [6.175, 0.134, 5.61], [3.101, 7.92, 10.159], [0.434, 5.36, 7.01], [0.163, 8.031, 6.316], [10.204, 8.476, 9.515], [0.398, 9.467, 10.603], [7.549, 3.191, 12.481], [2.598, 8.157, 12.71], [0.928, 6.899, 7.222], [2.892, 5.455, 8.8], [7.207, 5.324, 6.284], [6.31, 9.826, 11.251], [1.389, 5.148, 12.431], [1.576, 5.762, 10.945], [2.426, 7.067, 15.145], [10.141, 4.085, 17.998], [1.495, 0.127, 22.663], [10.239, 8.232, 24.673], [6.793, 6.548, 21.036], [5.172, 5.044, 20.446], [3.242, 1.544, 23.146], [1.52, 6.633, 19.067], [3.582, 7.21, 17.77], [6.744, 0.174, 24.617], [1.663, 4.035, 18.714], [10.24, 6.792, 23.149], [3.17, 1.301, 20.983], [5.446, 4.322, 12.449], [8.602, 5.301, 20.519], [4.991, 7.907, 22.859], [8.48, 1.087, 19.027], [1.382, 10.484, 20.617], [4.953, 3.746, 18.875], [4.992, 9.38, 24.248], [8.503, 5.378, 22.663], [3.242, 0.174, 24.619], [8.488, 7.904, 22.861], [1.892, 6.182, 16.814], [1.324, 1.281, 19.085], [0.394, 5.01, 16.482], [6.738, 8.233, 24.676], [4.991, 2.658, 22.856], [6.743, 5.423, 24.618], [4.992, 4.13, 24.246], [1.424, 5.111, 20.479], [4.35, 2.725, 14.701], [10.244, 5.423, 24.623], [3.242, 5.425, 24.621], [3.242, 8.234, 24.674], [8.503, 0.127, 22.663], [1.494, 5.377, 22.664], [10.244, 0.172, 24.621], [10.13, 7.887, 18.904], [8.071, 3.611, 18.042], [8.492, 2.656, 22.861], [3.672, 4.939, 16.515], [10.275, 9.174, 20.512], [9.232, 5.985, 18.693], [1.491, 7.905, 22.862], [8.633, 3.065, 15.26], [5.27, 6.197, 16.987], [3.24, 6.795, 23.148], [6.739, 6.794, 23.149], [1.492, 9.38, 24.248], [5.895, 6.333, 18.858], [6.922, 3.979, 20.511], [3.293, 2.298, 17.208], [4.996, 0.131, 22.663], [10.244, 2.983, 24.67], [8.492, 9.378, 24.248], [6.74, 2.984, 24.672], [1.494, 2.655, 22.859], [1.494, 4.129, 24.248], [8.483, 10.263, 20.597], [3.244, 2.983, 24.672], [6.663, 9.284, 20.914], [3.124, 2.54, 19.267], [6.741, 1.546, 23.147], [10.246, 6.511, 21.031], [10.19, 1.084, 21.116], [8.495, 4.129, 24.247], [4.983, 10.418, 20.61], [6.732, 1.289, 20.964], [6.702, 2.381, 19.15], [10.243, 1.542, 23.146], [4.993, 5.38, 22.662], [3.413, 6.638, 20.785], [6.134, 2.247, 16.908], [5.527, 8.302, 14.211], [4.94, 9.155, 11.999], [3.207, 9.243, 20.923], [7.438, 3.399, 16.378], [0.55, 8.703, 14.338], [0.43, 7.728, 16.923], [6.006, 7.617, 15.878], [1.855, 10.275, 16.265], [4.555, 3.175, 16.308], [3.245, 4.094, 20.708], [6.59, 7.864, 19.781], [10.342, 2.26, 17.131], [10.173, 1.012, 18.329], [1.833, 9.077, 18.958], [10.144, 4.026, 20.216], [9.502, 1.558, 12.936], [0.715, 6.333, 13.302], [10.111, 9.804, 17.857], [8.181, 8.416, 19.207], [3.152, 7.972, 19.458], [0.373, 9.502, 16.029], [4.462, 9.567, 14.637], [9.999, 2.026, 15.35], [4.928, 8.682, 19.286], [4.934, 1.218, 19.111]]}, "structure_after_r2SCAN": {"cell_angstrom": [10.5, 10.5, 30.0], "elements": "O O O O O Si Si O Si Si Si Si O O O O O O Si O O O Si O Si Si O Si Si O O O O O O Si O O O O Si O O O O Si Si Si O O O Si Si Si O O O O O O O Si O O O Si O O Si Si O O Hf O O O Hf Hf O O O O Hf O O Hf O O Hf O Hf O O O Hf O O O O O Hf Hf O O O O O O O Hf O O O O O O O Hf Hf Hf Hf O O O O O Hf O O Hf Hf O O Hf Hf O O Hf Hf O Hf Hf O O O W O O Al O O O O W O Al O Al O O O O O O W W O Al O O", "tags": "00011101110100101100001110110011101000110001010010101100001001111000111112211211212111211122221112222112222221121112112221112222221211211211122111111111111111111111111111", "positions_angstrom": [[0.65, 7.372, 8.778], [7.923, 1.244, 9.006], [8.606, 9.774, 5.993], [1.177, 2.042, 14.34], [2.924, 10.251, 11.038], [7.655, 7.069, 10.172], [7.054, 9.508, 6.436], [4.312, 5.76, 10.988], [8.069, 2.816, 9.356], [4.471, 5.396, 12.552], [3.577, 5.791, 7.368], [3.482, 8.846, 11.517], [9.646, 9.429, 8.301], [1.666, 3.479, 5.441], [9.189, 7.543, 10.3], [0.365, 2.667, 7.539], [0.63, 3.796, 12.501], [6.774, 4.678, 16.548], [6.63, 6.561, 7.171], [2.725, 1.775, 7.063], [2.504, 6.864, 6.769], [7.392, 6.573, 8.616], [0.6, 2.202, 12.853], [1.214, 1.455, 11.552], [8.419, 1.863, 11.931], [6.426, 0.661, 8.744], [5.651, 0.264, 10.094], [6.905, 4.26, 11.562], [10.016, 9.482, 6.733], [9.395, 3.806, 5.669], [9.139, 2.536, 10.561], [7.394, 5.795, 11.187], [6.897, 8.451, 10.592], [0.58, 0.2, 6.55], [7.456, 0.513, 11.794], [1.262, 1.297, 7.553], [8.175, 3.65, 7.982], [7.003, 2.709, 5.742], [5.019, 6.668, 13.412], [3.054, 4.839, 13.096], [0.353, 3.848, 6.393], [1.536, 0.612, 8.981], [5.041, 6.431, 7.46], [10.124, 0.275, 15.803], [3.737, 4.37, 6.623], [1.828, 7.527, 13.975], [5.783, 1.675, 6.052], [3.136, 2.977, 6.058], [6.775, 3.49, 10.118], [4.432, 2.27, 5.324], [7.168, 8.88, 13.439], [7.929, 3.869, 6.395], [2.971, 6.23, 10.215], [1.472, 0.231, 10.546], [6.676, 9.743, 8.009], [6.801, 7.912, 6.266], [5.627, 1.62, 7.686], [6.175, 0.134, 5.61], [3.215, 7.847, 10.244], [0.434, 5.36, 7.01], [0.163, 8.031, 6.316], [10.223, 8.487, 9.512], [0.44, 9.46, 10.604], [7.752, 3.234, 12.496], [2.696, 8.198, 12.787], [0.928, 6.899, 7.222], [2.892, 5.455, 8.8], [7.207, 5.324, 6.284], [6.375, 9.848, 11.258], [1.535, 5.105, 12.524], [1.676, 5.734, 11.037], [2.785, 7.016, 15.189], [10.816, 4.063, 18.324], [2.121, 0.104, 22.98], [10.865, 8.209, 24.99], [7.403, 6.538, 21.344], [5.795, 5.049, 20.751], [3.868, 1.521, 23.464], [2.183, 6.592, 19.38], [4.146, 7.347, 17.971], [7.37, 0.151, 24.935], [2.259, 3.931, 19.129], [10.866, 6.769, 23.467], [3.789, 1.273, 21.301], [5.601, 4.282, 12.508], [9.234, 5.286, 20.824], [5.617, 7.884, 23.177], [9.111, 1.075, 19.34], [1.982, 10.467, 20.927], [5.562, 3.74, 19.2], [5.618, 9.357, 24.565], [9.128, 5.356, 22.981], [3.867, 0.152, 24.937], [9.114, 7.882, 23.179], [2.493, 6.304, 16.968], [1.934, 1.224, 19.375], [1.128, 4.967, 16.829], [7.364, 8.21, 24.993], [5.617, 2.635, 23.173], [7.369, 5.4, 24.936], [5.618, 4.107, 24.564], [2.063, 5.092, 20.814], [4.999, 2.829, 15.067], [10.87, 5.4, 24.94], [3.868, 5.402, 24.938], [3.868, 8.212, 24.991], [9.128, 0.104, 22.981], [2.12, 5.354, 22.981], [10.87, 0.15, 24.938], [10.761, 7.865, 19.22], [8.726, 3.607, 18.395], [9.118, 2.633, 23.178], [4.289, 5.029, 16.842], [10.875, 9.169, 20.824], [9.906, 5.952, 18.99], [2.117, 7.882, 23.18], [9.213, 3.15, 15.585], [5.851, 6.299, 17.247], [3.866, 6.772, 23.466], [7.365, 6.771, 23.467], [2.118, 9.357, 24.566], [6.477, 6.367, 19.143], [7.539, 3.98, 20.823], [3.92, 2.337, 17.539], [5.622, 0.108, 22.98], [10.869, 2.96, 24.988], [9.118, 9.356, 24.566], [7.366, 2.961, 24.99], [2.12, 2.632, 23.177], [2.12, 4.106, 24.566], [9.099, 10.249, 20.913], [3.87, 2.96, 24.99], [7.285, 9.266, 21.234], [3.758, 2.531, 19.612], [7.367, 1.523, 23.465], [10.873, 6.505, 21.34], [10.816, 1.075, 21.433], [9.121, 4.106, 24.565], [5.602, 10.394, 20.92], [7.364, 1.274, 21.284], [7.34, 2.378, 19.479], [10.869, 1.519, 23.464], [5.619, 5.357, 22.979], [4.034, 6.626, 21.09], [6.761, 2.299, 17.248], [5.764, 8.225, 14.201], [5.021, 9.188, 12.041], [3.808, 9.217, 21.206], [8.056, 3.464, 16.745], [0.8, 8.598, 14.636], [0.998, 7.726, 17.214], [6.362, 7.541, 15.84], [2.312, 10.256, 16.354], [5.184, 3.253, 16.683], [3.888, 4.079, 21.057], [7.198, 7.852, 20.094], [10.953, 2.239, 17.399], [10.791, 0.994, 18.608], [2.391, 9.024, 19.273], [10.75, 4.015, 20.571], [9.611, 1.531, 12.946], [0.928, 6.289, 13.453], [10.69, 9.792, 18.139], [8.803, 8.378, 19.521], [3.752, 7.95, 19.75], [0.806, 9.5, 16.278], [4.733, 9.484, 14.71], [10.505, 2.03, 15.629], [5.538, 8.681, 19.602], [5.577, 1.206, 19.439]]}, "run_times": ["melt and quench of 2 cells with the learned potential PET-MAD, 64 runs (170 atoms): 2,884 to 5,459 s each on 4 vCPUs (AMD EPYC).", "r²SCAN relaxation, 127 runs (170 atoms): 126 to 1,342 s each on 16 vCPUs (AMD EPYC, Intel Xeon).", "HSE06 single point, 4 runs (170 atoms): 478 to 1,537 s each on 16 vCPUs (AMD EPYC, Intel Xeon)."]}